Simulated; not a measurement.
{"material": "amorphous SiO₂/largely crystalline HfO₂ with an oxide layer of Ti", "family": "dipole layers between amorphous silica and largely crystalline hafnia", "design": {"dopant": "Ti", "codopant": null, "share": 50}, "added_cations_1e14_per_cm2": {"Ti": 7.26}, "method": "Learned potentials made this structure. NEP89 quenched the two films, and PET-MAD relaxed them, and then, with every mass set to 25 u, melted the middle of the stack at 5000 K, held it at 3200 K for 4.5 ps, cooled it to 1400 K in 9 ps and then to 100 K, and relaxed it. r²SCAN at 500 eV (PAW, Γ point, dipole correction) then relaxed it for up to 12 steps, towards 0.12 eV/Å. Atoms tagged 0 stayed where the potentials put them, and those tagged 2 moved as one body. The undoped stacks' and crystalline oxides' values were calculated beforehand in the DFT code, with the same PAW files. A threshold shift is the vacuum step of a blank, which is the same stack with a layer of HfO₂, less this stack's.", "check_against_measurements": "This method missed its check: for six elements, differences between mean shifts were 0.32 V off, where 0.25 was allowed and predicting no change gives 0.44. That supports a large change's direction, and not its size. The other quantities are unchecked. Measured with Ti alone, in other stacks: about +0.25 V for 1 nm of its oxide (Maeng et al., Applied Physics Letters 96, 082905, 2010).", "limits": "There is no silicon channel, gate metal or fixed charge, and the layer was put at the interface by hand. The potentials have no explicit long-range electrostatics. PET-MAD's energies favour large dipoles more than r²SCAN's do, so it probably exaggerates differences between layers. The slab's free faces can set its gap. The melt's height is fixed by an assumed volume for each oxide, which the added thickness mostly repeats.", "note": "This is one small glass. Its step scatters from glass to glass by 0.6 to 1.2 V, depending on the layer, so only the mean of many is a prediction. A state's shares are as the DFT code divides it among the atoms, and another division would give other shares.", "zero_of_the_shifts": "The blank only adds HfO₂ to HfO₂, which should shift nothing, yet its vacuum step lies 0.26 ± 0.05 V from that of the stack with no layer, for an unknown cause. So the zero of these shifts is unsure by about that much, and those from the blank were mostly more negative than the measured ones. This layer's mean shift is negative from the blank and positive from the stack with no layer, so the calculation doesn't show which way it moves a threshold.", "threshold_shift_of_all_cells_V": {"mean": -0.029, "standard_error": 0.062, "cells": 127, "mean_from_the_stack_with_no_layer": 0.234}, "r2SCAN": {"vacuum_step_hafnia_less_silica_eV": -1.865, "slab_gap_eV": 3.036, "highest_filled_state_shares": {"O": 0.94, "Si": 0.03, "Hf": 0.0, "Ti": 0.03}, "lowest_empty_state_shares": {"O": 0.21, "Si": 0.0, "Hf": 0.04, "Ti": 0.74}, "threshold_shift_V": 0.403, "largest_force_left_eV_per_angstrom": 0.077, "dopants": {"Ti": {"effective_coordination_number": 4.05, "oxygen_bond_angstrom": 1.832, "share_of_its_oxygens_on_Si": 0.41, "share_of_its_oxygens_on_Hf": 0.45}}, "Si_O_Si_bridges": 42, "oxygens_on_one_Si": 12, "O_O_bonds": 0}, "structure_from_the_learned_potentials": {"cell_angstrom": [10.5, 10.5, 29.0], "elements": "O Si O O O O O O O O O O O Si Si Si O O Si Si O O O O Si Si O Si Si O Si O Si O O O O Si O Si Si O O O Si O O O O O Si O O O O O O O Si O Si O Si O O Si Si Si Si O O O Hf O O Hf Hf O O O O O O O O O O O O Hf O O O Hf O Hf O O O O O O Hf O Hf O O Hf Hf Hf O O Hf O O O Hf Hf O O O O Hf O Hf Hf O Hf O Hf O Hf O O Hf Hf O O O Hf O O O Hf O Ti O O Ti Ti Ti Ti O O Ti Ti O O Ti O O O O O O O O O", "tags": "011001110001000011001101111100011001001110000010100101100001111000110011111211222221112122211112112122211122112122221122112121221122211222111212111111111111111111111111", "positions_angstrom": [[9.02, 7.674, 6.102], [7.801, 7.599, 12.047], [3.91, 7.333, 10.276], [6.569, 7.898, 8.712], [5.704, 0.952, 7.753], [4.731, 0.319, 11.011], [6.236, 4.135, 12.514], [2.649, 1.946, 9.467], [7.184, 9.766, 6.164], [5.627, 4.313, 5.536], [6.888, 3.154, 7.42], [9.936, 10.042, 14.653], [9.786, 10.264, 6.061], [10.114, 6.482, 6.44], [3.222, 9.884, 6.382], [6.782, 3.162, 5.792], [8.304, 6.099, 11.924], [0.15, 5.324, 12.627], [4.653, 4.762, 6.801], [9.652, 3.538, 6.076], [5.722, 5.618, 10.32], [1.532, 6.868, 11.078], [3.261, 10.345, 7.934], [4.115, 3.545, 11.127], [5.133, 4.73, 11.569], [2.538, 6.475, 9.872], [2.06, 9.94, 10.27], [1.05, 6.674, 12.631], [9.175, 4.836, 8.698], [6.327, 1.685, 5.302], [5.993, 0.391, 6.229], [6.936, 10.328, 9.734], [9.84, 8.43, 14.341], [0.166, 2.249, 5.935], [3.303, 5.57, 6.377], [8.689, 3.521, 12.447], [5.41, 5.811, 7.767], [2.508, 6.942, 6.794], [10.383, 7.91, 15.77], [1.711, 2.29, 12.912], [7.662, 8.963, 9.373], [2.224, 7.022, 8.386], [3.272, 8.268, 6.301], [9.987, 6.098, 8.032], [8.67, 9.215, 6.592], [1.891, 0.118, 5.76], [8.349, 8.414, 10.756], [4.352, 3.371, 7.638], [4.531, 4.354, 15.475], [10.084, 5.055, 5.629], [0.534, 0.724, 6.464], [9.724, 4.554, 10.205], [1.067, 7.062, 6.082], [8.212, 8.171, 13.65], [2.603, 3.045, 13.989], [8.748, 9.251, 8.214], [8.274, 3.358, 5.22], [9.363, 3.619, 7.659], [5.638, 2.512, 8.226], [1.578, 3.067, 11.502], [6.178, 0.94, 10.604], [2.172, 6.747, 13.776], [9.337, 4.81, 11.791], [4.597, 10.316, 5.662], [0.81, 0.624, 8.093], [6.348, 6.304, 8.967], [2.696, 3.333, 10.363], [4.586, 7.39, 11.781], [2.168, 0.381, 8.983], [7.698, 5.417, 8.962], [7.095, 1.257, 11.867], [2.514, 4.83, 9.692], [3.547, 7.406, 18.2], [1.725, 0.773, 17.946], [8.682, 1.266, 18.612], [1.951, 0.693, 23.347], [1.925, 10.068, 19.632], [0.016, 5.948, 19.891], [3.7, 7.092, 23.779], [3.7, 9.899, 23.719], [7.199, 9.9, 23.727], [7.202, 1.842, 23.778], [3.701, 4.649, 23.725], [3.694, 6.047, 19.73], [7.269, 9.074, 19.861], [10.418, 1.46, 16.422], [8.941, 4.696, 21.771], [7.364, 8.441, 16.559], [8.95, 7.417, 21.963], [8.95, 0.695, 23.349], [5.449, 9.944, 21.766], [8.037, 1.925, 14.578], [7.114, 3.565, 20.073], [5.384, 4.939, 19.703], [5.566, 6.188, 17.873], [1.951, 5.944, 23.352], [5.21, 8.712, 18.218], [1.943, 3.366, 18.171], [8.94, 9.944, 21.765], [3.582, 0.769, 19.73], [7.199, 4.651, 23.733], [5.45, 4.695, 21.77], [5.452, 0.694, 23.351], [4.352, 5.917, 12.405], [5.26, 10.077, 19.652], [3.563, 8.757, 20.101], [3.701, 1.84, 23.777], [0.202, 3.28, 22.251], [7.231, 2.643, 18.265], [0.822, 9.967, 16.489], [1.948, 4.691, 21.769], [0.27, 0.791, 19.982], [3.703, 8.529, 22.248], [1.952, 2.165, 21.96], [5.451, 7.416, 21.966], [1.948, 9.94, 21.764], [1.902, 4.804, 19.647], [0.166, 2.253, 18.504], [0.199, 9.899, 23.717], [0.202, 7.092, 23.777], [3.46, 7.132, 16.263], [0.212, 8.649, 20.102], [0.201, 8.528, 22.247], [6.714, 6.096, 15.274], [7.201, 3.285, 22.254], [9.155, 10.116, 19.623], [7.202, 7.093, 23.78], [3.702, 3.28, 22.251], [0.381, 3.42, 20.175], [7.013, 7.586, 18.327], [0.203, 1.84, 23.776], [8.95, 5.946, 23.354], [5.453, 2.167, 21.965], [7.176, 3.597, 16.523], [0.153, 7.391, 18.357], [5.452, 5.945, 23.355], [8.951, 2.168, 21.963], [0.2, 4.65, 23.722], [5.856, 1.168, 18.639], [3.683, 2.239, 18.304], [3.697, 3.539, 20.132], [1.951, 7.414, 21.962], [8.818, 6.6, 18.175], [7.2, 8.534, 22.251], [2.255, 9.442, 15.229], [6.72, 7.843, 15.014], [1.887, 8.744, 17.992], [0.238, 2.036, 13.479], [4.147, 2.675, 14.887], [8.846, 5.142, 19.671], [3.221, 7.977, 14.732], [7.12, 2.614, 13.068], [9.103, 3.829, 18.399], [3.916, 1.748, 16.434], [3.225, 10.144, 11.666], [5.922, 4.86, 16.402], [6.173, 7.796, 12.002], [5.962, 2.352, 9.788], [9.672, 1.404, 14.743], [7.141, 6.109, 19.905], [9.833, 9.352, 17.889], [0.084, 7.965, 12.986], [5.096, 8.4, 14.684], [5.478, 2.073, 13.921], [5.243, 3.676, 18.114], [2.419, 0.814, 12.704], [3.699, 8.559, 12.529], [1.761, 6.21, 18.141]]}, "structure_after_r2SCAN": {"cell_angstrom": [10.5, 10.5, 29.0], "elements": "O Si O O O O O O O O O O O Si Si Si O O Si Si O O O O Si Si O Si Si O Si O Si O O O O Si O Si Si O O O Si O O O O O Si O O O O O O O Si O Si O Si O O Si Si Si Si O O O Hf O O Hf Hf O O O O O O O O O O O O Hf O O O Hf O Hf O O O O O O Hf O Hf O O Hf Hf Hf O O Hf O O O Hf Hf O O O O Hf O Hf Hf O Hf O Hf O Hf O O Hf Hf O O O Hf O O O Hf O Ti O O Ti Ti Ti Ti O O Ti Ti O O Ti O O O O O O O O O", "tags": "011001110001000011001101111100011001001110000010100101100001111000110011111211222221112122211112112122211122112122221122112121221122211222111212111111111111111111111111", "positions_angstrom": [[9.02, 7.674, 6.102], [7.692, 7.534, 12.0], [3.833, 7.288, 10.28], [6.569, 7.898, 8.712], [5.704, 0.952, 7.753], [4.684, 0.289, 10.97], [6.14, 4.14, 12.558], [2.656, 1.928, 9.461], [7.184, 9.766, 6.164], [5.627, 4.313, 5.536], [6.888, 3.154, 7.42], [9.75, 9.911, 14.559], [9.786, 10.264, 6.061], [10.114, 6.482, 6.44], [3.222, 9.884, 6.382], [6.782, 3.162, 5.792], [8.189, 6.036, 11.868], [0.038, 5.264, 12.61], [4.653, 4.762, 6.801], [9.652, 3.538, 6.076], [5.698, 5.6, 10.314], [1.42, 6.809, 11.023], [3.261, 10.345, 7.934], [4.055, 3.553, 11.124], [5.077, 4.734, 11.564], [2.473, 6.434, 9.854], [2.023, 9.928, 10.261], [0.925, 6.616, 12.563], [9.175, 4.836, 8.698], [6.327, 1.685, 5.302], [5.993, 0.391, 6.229], [6.93, 10.33, 9.731], [9.664, 8.302, 14.246], [0.166, 2.249, 5.935], [3.303, 5.57, 6.377], [8.574, 3.477, 12.452], [5.41, 5.811, 7.767], [2.508, 6.942, 6.794], [10.156, 7.762, 15.678], [1.568, 2.237, 12.856], [7.653, 8.964, 9.367], [2.224, 7.022, 8.386], [3.272, 8.268, 6.301], [9.987, 6.098, 8.032], [8.67, 9.215, 6.592], [1.891, 0.118, 5.76], [8.293, 8.386, 10.761], [4.352, 3.371, 7.638], [4.27, 4.242, 15.398], [10.084, 5.055, 5.629], [0.534, 0.724, 6.464], [9.675, 4.496, 10.205], [1.067, 7.062, 6.082], [8.063, 8.044, 13.619], [2.373, 3.021, 13.98], [8.748, 9.251, 8.214], [8.274, 3.358, 5.22], [9.363, 3.619, 7.659], [5.638, 2.512, 8.226], [1.502, 3.03, 11.452], [6.133, 0.922, 10.588], [2.048, 6.7, 13.697], [9.23, 4.751, 11.77], [4.597, 10.316, 5.662], [0.81, 0.624, 8.093], [6.348, 6.304, 8.967], [2.651, 3.315, 10.345], [4.492, 7.373, 11.775], [2.168, 0.381, 8.983], [7.698, 5.417, 8.962], [7.007, 1.23, 11.886], [2.451, 4.795, 9.652], [3.235, 7.17, 18.154], [1.427, 0.558, 17.899], [8.365, 1.032, 18.528], [1.616, 0.423, 23.266], [1.605, 9.823, 19.563], [-0.287, 5.721, 19.812], [3.365, 6.822, 23.698], [3.365, 9.629, 23.639], [6.864, 9.63, 23.646], [6.867, 1.572, 23.697], [3.365, 4.379, 23.644], [3.37, 5.79, 19.675], [6.958, 8.814, 19.784], [10.193, 1.286, 16.341], [8.605, 4.426, 21.69], [7.123, 8.352, 16.573], [8.614, 7.147, 21.883], [8.614, 0.425, 23.269], [5.114, 9.674, 21.685], [7.888, 1.831, 14.565], [6.768, 3.282, 19.996], [5.066, 4.682, 19.632], [5.242, 5.963, 17.853], [1.616, 5.674, 23.271], [4.898, 8.474, 18.15], [1.623, 3.139, 18.101], [8.604, 9.674, 21.685], [3.271, 0.509, 19.639], [6.863, 4.381, 23.652], [5.114, 4.425, 21.69], [5.116, 0.424, 23.27], [4.283, 5.906, 12.406], [4.945, 9.833, 19.571], [3.237, 8.5, 20.023], [3.365, 1.57, 23.696], [-0.134, 3.01, 22.171], [6.9, 2.4, 18.178], [0.548, 9.771, 16.42], [1.613, 4.421, 21.688], [-0.057, 0.547, 19.912], [3.367, 8.259, 22.168], [1.616, 1.895, 21.879], [5.115, 7.146, 21.885], [1.613, 9.67, 21.683], [1.583, 4.566, 19.567], [-0.149, 2.011, 18.44], [-0.137, 9.629, 23.636], [-0.134, 6.822, 23.696], [3.242, 6.968, 16.206], [-0.117, 8.403, 20.026], [-0.134, 8.258, 22.167], [6.484, 6.014, 15.32], [6.865, 3.015, 22.174], [8.835, 9.879, 19.533], [6.867, 6.823, 23.699], [3.366, 3.01, 22.17], [0.041, 3.19, 20.094], [6.703, 7.352, 18.253], [-0.133, 1.57, 23.696], [8.614, 5.676, 23.274], [5.118, 1.897, 21.885], [6.868, 3.422, 16.464], [-0.151, 7.162, 18.279], [5.116, 5.675, 23.274], [8.615, 1.898, 21.882], [-0.136, 4.38, 23.642], [5.545, 0.92, 18.564], [3.362, 2.002, 18.228], [3.371, 3.277, 20.051], [1.615, 7.144, 21.881], [8.513, 6.379, 18.098], [6.865, 8.264, 22.171], [2.048, 9.311, 15.212], [6.546, 7.756, 15.007], [1.584, 8.514, 17.92], [0.08, 1.897, 13.352], [3.927, 2.548, 14.826], [8.543, 4.899, 19.602], [3.064, 7.888, 14.713], [6.989, 2.589, 13.075], [8.768, 3.593, 18.336], [3.646, 1.585, 16.345], [3.177, 10.13, 11.654], [5.648, 4.713, 16.351], [6.077, 7.781, 11.963], [5.93, 2.346, 9.794], [9.517, 1.279, 14.642], [6.84, 5.851, 19.838], [9.564, 9.15, 17.82], [-0.063, 7.895, 12.896], [4.929, 8.334, 14.675], [5.31, 2.02, 13.873], [4.928, 3.444, 18.035], [2.372, 0.806, 12.696], [3.6, 8.537, 12.515], [1.456, 5.977, 18.061]]}, "run_times": ["melt and quench of 2 cells with the learned potential PET-MAD, 64 runs (168 atoms): 2,288 to 5,323 s each on 4 vCPUs (AMD EPYC, Intel Xeon).", "r²SCAN relaxation, 128 runs (168 atoms): 71 to 881 s each on 16 vCPUs (AMD EPYC, Intel Xeon).", "HSE06 single point, 4 runs (168 atoms): 429 to 846 s each on 16 vCPUs (AMD EPYC, Intel Xeon)."]}